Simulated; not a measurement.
{"formula": "Ti6MnFe", "space_group": "I4/mmm", "property": "altermagnetism and spin splitting", "method": {"name": "r²SCAN", "program": "dft", "known_error": "Its classing of a given order agreed with a second analysis for all 137 antiferromagnets in our tests, so it is as sure as the calculated order and structure."}, "notes": ["The remaining notes are on the crystal's structure and ground state.", "r²SCAN puts the magnetic metals Cr, Fe and Co too low in energy beside many of their compounds, so one that has been made can seem unstable, most of all where that element is among its competing phases.", "r²SCAN can give a metal moments that are too large, or that the real one lacks, and can choose the wrong order."], "values": {"is_altermagnet": false, "largest_spin_moment_within_a_sphere_μB": 0.75}, "structure": {"cell": {"a": 4.229, "c": 13.537}, "sites": [["Ti", "4e", 0, 0, 0.2481], ["Ti", "8g", 0, 0.5, 0.1061], ["Mn", "2a", 0, 0, 0], ["Fe", "2b", 0, 0, 0.5]], "relaxed_in": "r²SCAN", "starting_structure": "a calculated one from the Alexandria database"}, "ground_state": {"method": "r²SCAN", "program": "dft", "energy_above_hull_meV_per_atom": 51, "magnetic_order": "antiferromagnetic"}, "notes_on_the_results": {"notes": ["In the calculated order, spins are opposed in all of the Ti1–Ti1 pairs at 2.99 Å and in none at 4.23 Å. An element's sites are numbered as they come in the structure. The real crystal's pattern can be another.", "It isn't an altermagnet, since an inversion takes one spin's atoms to the other's, which makes the two spins' bands the same at every k-point. None of the orders that were searched is one."]}}